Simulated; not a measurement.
{"formula": "Sr2BiScO6", "space_group": "P2_1/c", "property": "point defect", "of": {"defect": "Sc vacancy"}, "method": {"name": "HSE06 supercell at one k-point, with the atoms held where r²SCAN left them after a search in PBEsol, and corrected for its size", "program": "VASP 6.6.1, with our DFT code for the band gap and the permittivities, and pydefect 0.10.1 for the correction", "known_error": "This sort of defect wasn't checked systematically, but donors' levels deeper than 0.1 eV were 0.3 eV from measured ones on average, and anion vacancies' 0.5 eV."}, "notes": ["Charges from +3 to −3 were calculated, in a supercell of 80 atoms whose images lie 11.6 Å apart. There, at one mean-value k-point, away from Γ, VASP relaxed 57 defect structures with PBEsol, and then, with r²SCAN, the best at each charge that the defect held. A relaxation stops, often at its first step in the second functional, once it is predicted to gain under 4 meV more in the first or 8 meV in the second, and that gain is counted. One that runs out of steps may have up to 50 meV left. The size correction (after Kumagai and Oba) uses a static permittivity of 19 to 22 by axis.", "The remaining notes are on the crystal's structure and ground state.", "The gap in r²SCAN is typically 20 to 30% too narrow, by our tests."], "caution": "Some of these results are doubtful; see the notes after them.", "values": {"stable_charges": null, "transition_levels": null}, "structure": {"cell": {"a": 5.785, "b": 5.827, "c": 10.029, "beta": 125.2}, "sites": [["Sr", "4e", 0.2574, 0.0331, 0.7502], ["Bi", "2a", 0, 0, 0], ["Sc", "2d", 0.5, 0, 0.5], ["O", "4e", 0.1755, 0.0186, 0.2499], ["O", "4e", 0.252, 0.714, 0.0393], ["O", "4e", 0.3254, 0.2139, 0.0393]], "relaxed_in": "r²SCAN", "starting_structure": "a calculated one from the Alexandria database"}, "ground_state": {"method": "r²SCAN", "program": "our DFT code", "energy_above_hull_meV_per_atom": 0, "magnetic_order": "none"}, "notes_on_the_results": {"notes": ["VASP then ran HSE06 on eight of the defect's structures and on the perfect cell, with the atoms held. Those are the states that were stable in r²SCAN or might become so, and the hybrid hasn't tested any other charge. The valence-band top is the perfect cell's highest level, moved by r²SCAN's step from its k-point to the true top, and the gap of 3.7 eV is HSE06's by our DFT code. These values leave out spin–orbit coupling, which widens the ground state's gap by 0.03 eV.", "Its levels in HSE06 aren't settled, since not every run finished soundly.", "Counting from the valence-band top, the study from r²SCAN's energies, in the same gap, has (+3/+2) at 0.54 eV; (+2/+1) at 1.06 eV; (+1/0) at 1.53 eV; (0/−3) at 1.58 eV. Not all of that study's levels are settled.", "These further numbers aren't settled. By HSE06's own states, at +3, +2, +1, 0, −1, −2 and −3, (+3/+2) lies 0.29 eV above the valence-band top, (+2/+1) lies 1.04 eV above the valence-band top, the metastable (−2/−3) lies 1.25 eV above the valence-band top and (+1/−3) lies 1.66 eV above the valence-band top."]}, "run_times": {"this_property": ["Our DFT code, r²SCAN single point (20 atoms, 36 k-points): 10 s on 4 vCPUs (AMD EPYC).", "Our DFT code, HSE06 single point with band energies (20 atoms, 36 k-points, bands at 5 k-points): 2.4 min on 16 vCPUs (AMD EPYC).", "Our DFT code, r²SCAN single point with band energies (20 atoms, 64 k-points, bands at 4 k-points): 16 s on 4 vCPUs (AMD EPYC).", "Our DFT code, r²SCAN DFPT Γ-point phonons, permittivity and Born charges with their ground state (20 atoms, 60 k-points, further k-points of its own for the field's response): 54 s on 16 vCPUs (AMD EPYC).", "pydefect, finite-size charge corrections, 74 runs: 2 to 4 s each on 4 vCPUs (AMD EPYC), summing to 2.8 min.", "Its runs, timed or not, include those on the perfect crystal, and the semilocal search for the defect's structures."]}}